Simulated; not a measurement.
{"formula": "Ca2Pt5Au5", "space_group": "Pmmm", "property": "Bader charges", "method": {"name": "r²SCAN, with Bader's analysis of the density", "program": "our DFT code", "known_error": "In our tests on over 100 crystals, our DFT code's and VASP's mean charges of an element differed by 0.01 e in the median, and by about 0.3 e at most, in perchlorates, where our DFT code's match a calculation with all the electrons."}, "notes": ["A Bader charge is not an oxidation state: in a salt it's usually smaller, and in an alloy it also counts how the atoms share the space.", "Our own script averages the atoms' charges, and gives any maximum of the density on a bond between two like atoms of a non-metal or metalloid to those atoms.", "Electrons between the atoms, as in an electride, count as an atom's unless the density has a maximum there.", "The values leave out spin–orbit coupling."], "structure": {"cell": {"a": 4.535, "b": 5.423, "c": 9.431}, "sites": [["Ca", "1a", 0, 0, 0], ["Ca", "1g", 0, 0.5, 0.5], ["Pt", "1d", 0.5, 0, 0.5], ["Pt", "4v", 0.5, 0.2512, 0.2544], ["Au", "1f", 0.5, 0.5, 0], ["Au", "2q", 0, 0, 0.3319], ["Au", "2r", 0, 0.5, 0.1752]], "relaxed_in": "r²SCAN", "starting_structure": "a calculated one from the Alexandria database"}, "values": {"mean_charges_e": {"Ca": 1.54, "Pt": -0.34, "Au": -0.28}, "mean_basin_volumes_Å3": {"Ca": 13.9, "Pt": 20.8, "Au": 20.1}}, "ground_state": {"method": "r²SCAN", "program": "our DFT code", "energy_above_hull_meV_per_atom": 25, "magnetic_order": "none"}, "run_times": {"this_property": ["Our DFT code, r²SCAN single point with Bader charges (12 atoms, 392 k-points): 16 s on 16 vCPUs (Intel Xeon)."]}}